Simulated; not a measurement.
{"formula": "Ba5Zn2Sn", "space_group": "I4/mcm", "property": "Bader charges", "method": {"name": "r²SCAN, with Bader's analysis of the density", "program": "our DFT code", "known_error": "In our tests on over 100 crystals, our DFT code's and VASP's mean charges of an element differed by 0.01 e in the median, and by about 0.3 e at most, in perchlorates, where our DFT code's match a calculation with all the electrons."}, "notes": ["A Bader charge is not an oxidation state: in a salt it's usually smaller, and in an alloy it also counts how the atoms share the space.", "Our own script averages the atoms' charges, and gives any maximum of the density on a bond between two like atoms of a non-metal or metalloid to those atoms.", "Electrons between the atoms, as in an electride, count as an atom's unless the density has a maximum there.", "The values leave out spin–orbit coupling.", "The remaining notes are on the crystal's structure and ground state.", "r²SCAN can give a metal moments that are too large, or that the real one lacks, and can choose the wrong order."], "caution": "The crystal's structure or ground state is in some doubt; see the notes after the results.", "structure": {"cell": {"a": 8.854, "c": 17.006}, "sites": [["Ba", "4c", 0, 0, 0], ["Ba", "16l", 0.1804, 0.6804, 0.146], ["Zn", "8h", 0.3986, 0.8986, 0], ["Sn", "4a", 0, 0, 0.25]], "relaxed_in": "r²SCAN", "starting_structure": "a calculated one from the Alexandria database"}, "values": {"mean_charges_e": {"Ba": 0.99, "Zn": -1.3, "Sn": -2.28}, "mean_basin_volumes_Å3": {"Ba": 36.8, "Zn": 41.5, "Sn": 63.8}, "electrons_outside_the_atoms_per_formula_unit": null}, "ground_state": {"method": "r²SCAN", "program": "our DFT code", "energy_above_hull_meV_per_atom": 35, "magnetic_order": "ferromagnetic"}, "notes_on_the_results": {"notes": ["The density has maxima away from the nuclei, whose electrons belong to no atom.", "Some maxima of the density away from the nuclei are so faint that a small change of the density could remove them, so we give no value for the electrons outside the atoms. Summed over a formula unit's atoms, the charges equal the number of those electrons, so the mean charges share that doubt.", "The remaining notes are on the crystal's structure and ground state.", "A distortion to a lower symmetry strains the crystal by up to 0.3% and shifts atoms by up to 0.03 Å, which is averaged out in the structure that is given."]}, "run_times": {"this_property": ["Our DFT code, r²SCAN single point with Bader charges (16 atoms, 128 k-points, spin-polarised): 2.9 min on 16 vCPUs (Intel Xeon)."]}}